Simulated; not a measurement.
{"formula": "ScPt5P", "space_group": "P4/mmm", "property": "relaxed structure and formation energy", "method": {"name": "r²SCAN", "program": "our DFT code", "known_error": "On alloys and other crystals with few anions or none in our tests, it missed measured formation enthalpies by 0.05 eV per atom and volumes by 1.5% on average. Its competing phases and elements may have used any of our builds. Put on one zero, their energies agreed within 0.13 meV per atom in nine of ten, but about one magnetic run in fifty ended in another state."}, "notes": ["A learned potential took the relaxation's first steps, and DFT finished it. No distortion of lower symmetry was looked for, except any that an order of spins or orbitals brings, so the crystal may be unstable against one.", "The values with spin–orbit coupling rest on a further run, with no atom moved. All the others leave it out. In our tests on six compounds, our DFT code and VASP differed by 0.01 eV per atom on average in the coupling's effect on the formation energy.", "The hull is built from a list of measured and predicted phases of these elements, in the same method. Most of those were relaxed by a learned potential and then loosely by DFT, which in a few left the potential's cell as it was.", "In our tests the cohesive energies of 22 transition metals missed by 0.4 eV per atom on average, and a compound carries its elements' errors in proportion.", "The states at the Fermi level are averaged over about 0.1 eV.", "A label such as Pt1 counts that element's sites, in the structure's order.", "The formation energy is relative to hcp Sc (ferromagnetic in r²SCAN, unlike the real metal; the moments lower that metal by about 40 meV per Sc atom), fcc Pt and black P (measured enthalpies usually start from red P or else from white P, which lies higher).", "Our list of phases has no other structure of this formula, so none was compared."], "structure": {"cell": {"a": 3.964, "c": 6.921}, "sites": [["Sc", "1a", 0, 0, 0], ["Pt", "1c", 0.5, 0.5, 0], ["Pt", "4i", 0, 0.5, 0.2922], ["P", "1d", 0.5, 0.5, 0.5]], "relaxed_in": "r²SCAN", "before_relaxation": {"source": "a calculated one from the Alexandria database", "space_group": "P4/mmm", "cell": {"a": 3.995, "c": 6.961}, "sites": [["Sc", "1a", 0, 0, 0], ["Pt", "1c", 0.5, 0.5, 0], ["Pt", "4i", 0, 0.5, 0.2922], ["P", "1d", 0.5, 0.5, 0.5]]}}, "values": {"formation_energy_eV_per_atom": -0.915, "energy_above_hull_meV_per_atom": 0, "cohesive_energy_eV_per_atom": 6.03, "band_gap_eV": 0.0, "states_at_fermi_level_per_eV_per_atom": 0.17, "unenhanced_sommerfeld_coefficient_mJ_per_K2_per_mol_of_atoms": 0.39, "density_g_per_cm3": 16.05, "volume_Å3_per_atom": 15.53, "magnetic_order": "none", "formation_energy_with_spin_orbit_eV_per_atom": -0.872, "band_gap_with_spin_orbit_eV": 0.0, "states_at_fermi_level_with_spin_orbit_per_eV_per_atom": 0.16, "dimensions_of_bonding": 3, "is_polar": false, "nearest_neighbours_Å": {"Pt–P": 2.45, "Sc–Pt": 2.8}, "neighbours": {"Sc": "12 Pt (4 at 2.80 and 8 at 2.83 Å) [cuboctahedron]", "Pt1": "4 Sc at 2.80 Å and 8 Pt at 2.83 Å [cuboctahedron]", "Pt2": "2 P at 2.45 Å (108° apart), 7 Pt (4 at 2.80, 2 at 2.83 and 1 at 2.88 Å) and 2 Sc at 2.83 Å", "P": "8 Pt at 2.45 Å [PPt₈ cube]"}, "shortest_distances_of_other_pairs_Å": {"Sc–Sc": 3.96}, "lowest_mixture_of_other_formulas": [{"formula": "ScPt3", "space_group": "Pm-3m", "share_of_atoms": 0.571, "formation_energy_eV_per_atom": -1.119, "structure_is_from": "the Materials Project"}, {"formula": "Pt5P2", "space_group": "C2/c", "share_of_atoms": 0.375, "formation_energy_eV_per_atom": -0.445, "structure_is_from": "the Materials Project"}, {"formula": "PtP2", "space_group": "Pa-3", "share_of_atoms": 0.054, "formation_energy_eV_per_atom": -0.794, "structure_is_from": "the Materials Project"}], "energy_above_that_mixture_meV_per_atom": -66}, "notes_on_the_results": {"notes": ["The relaxed crystal is itself among the listed phases, one from Alexandria.", "No lower state came from starting with parallel spins.", "Its electrons could fill whole bands, but these overlap the next by at least 1.52 eV."]}, "run_times": {"relaxation_and_ground_state": ["The learned potential PET-MAD, first guess at the structure, which DFT may not use (7 atoms): 10 s on 4 vCPUs (AMD EPYC).", "Our DFT code, r²SCAN single point, 5 runs (7 atoms): from 10 s (96 k-points, spin-polarised) to 26 s (810 k-points) on 4 vCPUs (Intel Xeon), summing to 88 s.", "Our DFT code, r²SCAN relaxation (7 atoms, 384 k-points, 6 steps): 16 s on 4 vCPUs (Intel Xeon).", "Our DFT code, r²SCAN single point with band energies (7 atoms, 392 k-points, bands at 205 k-points): 17 s on 4 vCPUs (Intel Xeon).", "Our DFT code, r²SCAN single point with density of states (7 atoms, 216 k-points, 1,728-point k-mesh for the density of states): 27 s on 4 vCPUs (Intel Xeon).", "Our DFT code, r²SCAN+SOC single point with density of states (7 atoms, 216 k-points, 1,728-point k-mesh for the density of states): 22 s on 16 vCPUs (Intel Xeon).", "Together these used 16 vCPU-minutes."]}}